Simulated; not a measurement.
{"formula": "Ca2Ni3", "space_group": "Immm", "property": "electric field gradients and quadrupole couplings", "method": {"name": "r²SCAN", "program": "our DFT code", "known_error": "In our tests on 74 crystals, 83 quadrupole couplings of various elements lay typically 10% from the measured ones, and within 25% four times in five, though small ones can be far off."}, "notes": ["The gradients are for atoms at rest. Vzz is the tensor's principal value of largest size. A coupling is the size of eQVzz/h, for the isotope's tabulated quadrupole moment Q (Stone, IAEA, INDC(NDS)-0833, 2021). A site's number counts its element's sites in the structure's order."], "caution": "Some of these results are doubtful; see the notes after them.", "structure": {"cell": {"a": 4.119, "b": 4.926, "c": 8.727}, "sites": [["Ca", "4i", 0, 0, 0.3058], ["Ni", "2b", 0, 0.5, 0.5], ["Ni", "4g", 0, 0.2459, 0]], "relaxed_in": "r²SCAN", "starting_structure": "a calculated one from the Alexandria database"}, "values": {"sites": {"Ca": {"Vzz_1e21_V_per_m2": -2.71, "asymmetry": 0.56, "Vzz_axis": "along c", "isotope": "43Ca", "quadrupole_coupling_size_MHz": 2.68, "highest_NQR_line_MHz": 0.555}, "Ni1": {"Vzz_1e21_V_per_m2": -1.42, "asymmetry": 0.73, "isotope": "61Ni", "quadrupole_coupling_size_MHz": 5.57, "highest_NQR_line_MHz": 3.02}, "Ni2": {"Vzz_1e21_V_per_m2": -1.53, "asymmetry": 0.73, "isotope": "61Ni", "quadrupole_coupling_size_MHz": 6.0, "highest_NQR_line_MHz": 3.26}}}, "ground_state": {"method": "r²SCAN", "program": "our DFT code", "energy_above_hull_meV_per_atom": 22, "magnetic_order": "none"}, "notes_on_the_results": {"notes": ["The gradient at Ni1 and Ni2 is less sure than the known error says. In our repeats of gradients over 0.3 × 10²¹ V/m² that passed our other checks, our DFT code's and VASP's sizes differed by over a quarter at 17 of 48 sites of Ni and 12 of 44 of Ir, against 4% of all others.", "At Ni1 and Ni2, a coarser mesh of k-points may change the gradient by up to a quarter, or by 0.04 × 10²¹ V/m² where it is small.", "The remaining notes are on the crystal's structure and ground state.", "Another structure of this formula, one from Alexandria in space group Cmce, lies 13 meV per atom below the crystal."]}, "run_times": {"this_property": ["Our DFT code, r²SCAN single point with electric field gradients (5 atoms, 4,320 k-points): 17 s on 16 vCPUs (AMD EPYC).", "Our DFT code, r²SCAN single point with electric field gradients (5 atoms, 2,048 k-points): 31 s on 4 vCPUs (AMD EPYC).", "Together these used 6.6 vCPU-minutes."]}}